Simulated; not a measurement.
{"material": "V₂H on GaAs(110)", "family": "metallic compounds on III–V and II–VI semiconductors", "design": {"semiconductor": "GaAs", "face": "(110)", "contact": "V2H"}, "name": "V₂H on GaAs(110)", "semiconductor": "GaAs", "semiconductor_face": "(110)", "contact": "V2H", "contact_structure": "relaxed from COD 2300580", "contact_space_group": "C2/m", "spin": "none, so any magnetic order is left out", "terminating_element": null, "segregated_element": null, "method": "Periodic cells of alternating semiconductor and contact, each with two interfaces and its own orientation of the contact, which takes the strain. The learned potential PET-MAD chose each cell's endings and arrangement. Our DFT code then relaxed all but the semiconductor's middle in r²SCAN (PAW, 480 eV). A barrier joins r²SCAN's Fermi level to the bulk's HSE06 band edges through the electrostatic potential in that middle, with spin–orbit coupling in the valence edge. It and the interface energy are means of the cell's two interfaces. The interface energy is against the bulk semiconductor and the strained contact, whose strain energy is the learned potential's, at the chemical potentials given, which are in the middle of any range that is left free, and against the pure element for any added atoms. That with no reservoir has each cell at the potentials that favour it least, of those that the two crystals allow. A relaxation has settled once its forces are under 0.12 eV/Å and the next step promises under 0.03 eV, or once they are under 0.35 eV/Å and two steps have gained under 0.03 eV.", "check_against_measurements": {"summary": "This method failed its comparison with measurements on such contacts. Against 47 published barriers of cleanly laid contacts on III–V crystals, nearly all pure metals and two on an antimony-covered face, it was 0.30 eV off (root mean square), and 0.19 eV too low on average. The difference between two contacts on one crystal was 0.22 eV off, which is worse than the 0.17 eV of predicting none, though the difference between two semiconductors under one metal did beat that. These compounds, the ordered alloys and interface energies are unchecked. So these values are this method's, and aren't known to be a real contact's.", "properties": {}}, "notes": ["arsenic's chemical potential is against its layers as r²SCAN relaxed them, which lie much further apart than in grey arsenic", "every interface is clean and at 0 K; the search lets the outer 3 to 4 Å of each crystal mix, which for a reactive metal can take up most or all of the contact, as that may be only 11 Å thick", "the search is short and can miss the lowest arrangement, and the barriers have no image lowering or band bending", "the k-mesh is shifted to leave out the zone's centre, so states at a band's very edge aren't sampled; a negative barrier means that the Fermi level lies in the band, and its size is rough", "VASP supplied the band edges' small steps from the k-mesh to the true extrema, and the spin–orbit shift"], "caution": "Some of these results are doubtful; see the notes after them.", "electron_barrier_eV": 0.26, "hole_barrier_eV": 0.97, "hse06_band_gap_eV": 1.23, "interface_energy_J_per_m2": 0.86, "interface_energy_with_no_reservoir_J_per_m2": 1.0, "values_are": "means over the cells", "cells_without_a_result": 0, "barrier_standard_error_eV": 0.07, "barrier_standard_error_is": "from the 0.14 eV by which such a contact's cells usually scatter", "chemical_potentials_against_the_elements_eV": {"Ga": -0.45, "As": -0.45, "V": -0.13, "H": -0.27}, "cells": [{"contact_face": "(11-1)", "contact_strains_percent": [1.6, -1.3], "area_angstrom2": 90.9, "formula": "H48As60Ga60V84", "electron_barrier_eV": 0.26, "hole_barrier_eV": 0.97, "interface_energy_J_per_m2": 0.85, "rough_electron_barriers_at_the_semiconductors_upper_and_lower_faces_from_the_field_in_its_middle_eV": [0.32, 0.2], "k_mesh": [4, 4, 1], "largest_force_eV_per_angstrom": 0.084, "relaxation_settled": true, "thickest_mixed_layer_angstrom": 0.0, "contact_atoms": 132, "contact_atoms_over_3.6_angstrom_from_the_semiconductors": 78, "structure_from_the_learned_potential": {"lattice_angstrom": [[8.019, 5.671, 0.0], [-8.019, 5.671, 0.0], [2.347, 2.246, 43.485]], "species": ["V", "V", "V", "V", "V", "V", "V", "H", "H", "H", "H", "H", "H", "H", "H", "H", "H", "V", "V", "V", "V", "V", "V", "V", "V", "V", "V", "V", "V", "V", "V", "H", "H", "H", "H", "H", "As", "Ga", "As", "As", "As", "Ga", "Ga", "Ga", "Ga", "As", "As", "Ga", "Ga", "As", "Ga", "As", "As", "As", "As", "As", "Ga", "Ga", "Ga", "Ga", "Ga", "Ga", "Ga", "Ga", "As", "As", "As", "As", "Ga", "As", "Ga", "As", "Ga", "As", "Ga", "As", "Ga", "As", "Ga", "As", "Ga", "As", "Ga", "As", "Ga", "As", "Ga", "As", "Ga", "As", "Ga", "As", "Ga", "As", "Ga", "As", "Ga", "As", "Ga", "As", "Ga", "As", "Ga", "As", "Ga", "As", "Ga", "As", "Ga", "As", "Ga", "As", "Ga", "As", "Ga", "As", "Ga", "As", "Ga", "As", "Ga", "As", "Ga", "As", "As", "As", "As", "As", "Ga", "Ga", "Ga", "Ga", "Ga", "Ga", "Ga", "Ga", "As", "As", "As", "As", "As", "Ga", "As", "Ga", "As", "Ga", "Ga", "As", "Ga", "Ga", "As", "Ga", "Ga", "As", "As", "As", "H", "H", "H", "H", "H", "H", "V", "V", "V", "V", "V", "V", "V", "V", "V", "V", "V", "V", "V", "V", "H", "H", "H", "H", "H", "H", "V", "V", "V", "V", "V", "V", "V", "V", "V", "V", "V", "V", "V", "V", "H", "H", "H", "H", "H", "H", "H", "V", "V", "V", "V", "V", "V", "V", "V", "V", "V", "V", "V", "V", "V", "H", "H", "H", "H", "H", "H", "H", "V", "V", "V", "V", "V", "V", "V", "V", "V", "V", "V", "V", "V", "V", "H", "H", "H", "H", "H", "H", "H", "V", "V", "V", "V", "V", "V", "V"], "cartesian_positions_angstrom": [[4.736, 8.069, -18.566], [-2.183, 4.826, -18.488], [-1.034, 7.363, -18.456], [3.578, 5.651, -18.453], [2.387, 3.275, -18.423], [-6.79, 6.592, -18.313], [0.109, 9.863, -18.296], [-1.516, 6.089, -17.392], [0.318, 9.111, -16.692], [-3.931, 6.117, -17.139], [6.736, 5.321, -16.943], [-2.569, 8.594, -16.981], [-0.264, 2.214, -16.898], [1.89, 7.054, -16.87], [2.867, 9.457, -16.908], [0.8, 4.676, -16.841], [4.902, 7.445, -16.916], [-3.612, 4.558, -16.446], [5.047, 5.817, -16.354], [3.836, 3.535, -16.369], [-5.318, 6.805, -16.316], [3.338, 7.899, -16.253], [-2.618, 6.972, -16.296], [-1.84, 2.764, -16.22], [-0.795, 5.117, -16.18], [1.041, 3.088, -16.094], [2.204, 5.49, -16.092], [0.367, 7.482, -16.04], [-1.286, 9.413, -16.062], [1.538, 10.157, -15.991], [-0.116, 0.698, -16.066], [-4.003, 7.675, -15.411], [5.174, 4.299, -15.356], [-3.386, 3.19, -15.358], [2.43, 3.925, -15.27], [-0.594, 3.616, -15.206], [-1.426, 7.4, -14.282], [-4.358, 5.398, -14.278], [2.083, 7.658, -14.159], [6.093, 6.914, -14.13], [1.565, 1.32, -14.133], [3.87, 5.663, -14.104], [0.53, 5.575, -14.044], [-0.185, 10.714, -13.935], [-2.002, 2.866, -12.173], [3.999, 4.166, -12.128], [-3.986, 4.352, -12.071], [1.952, 2.786, -12.04], [-1.978, 8.42, -12.026], [0.034, 4.296, -12.03], [2.056, 8.59, -11.861], [-0.02, 9.846, -11.758], [5.987, 7.134, -10.11], [-6.009, 7.081, -10.025], [-2.013, 7.053, -10.016], [2.052, 7.028, -10.014], [4.048, 5.601, -10.077], [-4.007, 5.671, -9.991], [0.006, 5.669, -9.987], [-0.03, 11.427, -9.913], [-2.019, 2.824, -8.03], [2.014, 8.495, -8.012], [-2.003, 8.505, -8.009], [2.019, 2.844, -8.009], [4.025, 4.252, -8.036], [-4.014, 4.241, -8.019], [-0.003, 4.234, -8.019], [0.001, 9.916, -8.002], [-4.01, 5.671, -6.015], [2.005, 7.088, -6.015], [0.0, 0.0, -6.015], [-2.005, 7.088, -6.015], [0.0, 5.671, -6.015], [-2.005, 1.418, -6.015], [4.01, 5.671, -6.015], [2.005, 1.418, -6.015], [-2.005, 8.506, -4.01], [-4.01, 4.253, -4.01], [2.005, 2.835, -4.01], [0.0, 9.924, -4.01], [2.005, 8.506, -4.01], [0.0, 4.253, -4.01], [-2.005, 2.835, -4.01], [4.01, 4.253, -4.01], [-8.019, 5.671, -2.005], [-2.005, 7.088, -2.005], [4.01, 5.671, -2.005], [2.005, 1.418, -2.005], [-4.01, 5.671, -2.005], [2.005, 7.088, -2.005], [0.0, 5.671, -2.005], [6.015, 7.088, -2.005], [2.005, 2.835, 0.0], [0.0, 9.924, 0.0], [-2.005, 2.835, 0.0], [4.01, 4.253, 0.0], [-2.005, 8.506, 0.0], [-4.01, 4.253, 0.0], [2.005, 8.506, 0.0], [0.0, 4.253, 0.0], [4.01, 5.671, 2.005], [-6.015, 7.088, 2.005], [0.0, 5.671, 2.005], [-2.005, 1.418, 2.005], [0.0, 0.0, 2.005], [-2.005, 7.088, 2.005], [-4.01, 5.671, 2.005], [2.005, 7.088, 2.005], [-2.005, 2.835, 4.01], [4.01, 4.253, 4.01], [2.005, 8.506, 4.01], [0.0, 4.253, 4.01], [2.005, 2.835, 4.01], [0.0, 9.924, 4.01], [-2.005, 8.506, 4.01], [-4.01, 4.253, 4.01], [0.0, 5.671, 6.015], [-2.005, 1.418, 6.015], [-4.01, 5.671, 6.015], [2.005, 7.088, 6.015], [4.01, 5.671, 6.015], [-6.015, 7.088, 6.015], [0.0, 0.0, 6.015], [-2.005, 7.088, 6.015], [0.026, 4.233, 7.993], [-4.006, 4.232, 8.025], [-0.024, 9.915, 8.03], [3.995, 4.271, 8.038], [-2.033, 8.512, 8.004], [2.002, 8.519, 8.013], [-1.996, 2.836, 8.023], [2.018, 2.802, 8.025], [0.034, 5.755, 9.886], [4.024, 5.748, 10.0], [-0.066, 11.303, 10.048], [-4.02, 5.563, 10.07], [-2.039, 7.007, 9.965], [-6.027, 6.967, 10.003], [2.015, 7.166, 10.079], [6.015, 7.138, 10.09], [0.047, 4.301, 11.803], [2.017, 2.88, 11.812], [4.074, 4.168, 11.862], [-1.936, 8.362, 11.956], [-0.092, 9.931, 12.1], [-1.936, 2.913, 12.085], [1.964, 8.529, 12.154], [-4.021, 4.295, 12.22], [0.222, 5.114, 14.044], [6.743, 5.153, 14.086], [-1.737, 6.96, 14.148], [3.723, 4.734, 14.189], [-4.136, 5.838, 14.201], [2.36, 2.306, 14.2], [-1.062, 1.954, 14.219], [1.824, 7.111, 14.201], [-0.113, 8.897, 15.257], [-7.05, 5.618, 15.312], [2.748, 9.311, 15.37], [-2.613, 4.024, 15.39], [4.411, 7.295, 15.415], [-3.176, 8.506, 15.464], [0.601, 3.017, 15.878], [-1.705, 9.269, 16.054], [0.038, 7.281, 16.077], [1.749, 5.315, 16.116], [-1.195, 5.015, 16.164], [-5.76, 6.523, 16.252], [1.198, 9.707, 16.241], [4.793, 5.718, 16.285], [7.563, 6.186, 16.297], [2.929, 7.798, 16.314], [-2.334, 2.473, 16.302], [-2.976, 6.976, 16.324], [3.416, 3.317, 16.33], [-4.075, 4.485, 16.372], [3.148, 6.121, 16.793], [-0.403, 10.204, 16.837], [-2.697, 5.404, 16.968], [0.727, 1.776, 17.147], [-0.881, 3.385, 16.739], [-1.648, 8.642, 17.685], [0.312, 5.092, 18.228], [1.446, 7.54, 18.337], [-0.82, 2.651, 18.345], [6.016, 5.972, 18.389], [-5.443, 4.288, 18.386], [-3.182, 9.223, 18.435], [-4.341, 6.814, 18.447], [-7.108, 6.238, 18.494], [2.027, 3.065, 18.368], [-2.534, 4.648, 18.535], [3.204, 5.485, 18.462], [-1.371, 7.033, 18.38], [4.345, 7.942, 18.491], [-0.216, 9.477, 18.429], [-4.108, 5.217, 19.154], [-2.894, 7.625, 19.122], [0.482, 4.317, 19.819], [6.27, 4.426, 19.145], [1.584, 5.98, 19.098], [-0.721, 1.896, 19.908], [2.773, 9.218, 19.951], [1.164, 9.74, 20.573], [-5.703, 6.572, 20.578], [-2.274, 2.467, 20.544], [3.446, 3.348, 20.614], [-1.113, 4.846, 20.502], [4.599, 5.769, 20.589], [0.034, 7.244, 20.485], [7.526, 5.949, 20.604], [0.684, 2.751, 20.613], [-3.931, 4.467, 20.74], [1.808, 5.219, 20.669], [-2.772, 6.851, 20.695], [2.949, 7.643, 20.674], [-1.63, 9.231, 20.652], [-5.597, 5.028, 21.42], [-4.342, 7.436, 21.38], [-0.959, 4.031, 22.058], [4.869, 4.2, 21.36], [0.261, 6.49, 22.072], [5.874, 7.296, 22.081], [1.324, 8.158, 21.312], [-0.205, 9.441, 22.695], [-7.09, 6.212, 22.737], [4.35, 7.913, 22.792], [2.075, 3.054, 22.826], [-2.509, 4.632, 22.76], [3.221, 5.534, 22.838], [-1.356, 7.01, 22.698], [6.141, 5.709, 22.81], [-0.707, 2.447, 22.814], [2.703, 9.87, 22.958], [0.426, 4.904, 22.828], [-4.168, 6.628, 22.954], [1.567, 7.416, 22.903], [-3.042, 9.02, 22.896], [1.184, 11.198, 24.351], [-5.79, 7.122, 23.574], [-2.4, 3.805, 24.306], [3.424, 3.952, 23.598], [-1.237, 6.25, 24.277], [4.482, 7.091, 24.332], [0.009, 8.666, 24.251], [-1.636, 9.225, 24.821], [-0.474, 11.624, 24.912], [2.975, 7.672, 25.04], [0.718, 2.741, 24.956], [-3.892, 4.434, 25.044], [1.848, 5.218, 24.999], [-2.788, 6.828, 24.968]]}, "structure_relaxed_in_r2scan": {"lattice_angstrom": [[8.019, 5.671, 0.0], [-8.019, 5.671, 0.0], [2.544, 1.609, 43.352]], "species": ["V", "V", "V", "V", "V", "V", "V", "H", "H", "H", "H", "H", "H", "H", "H", "H", "H", "V", "V", "V", "V", "V", "V", "V", "V", "V", "V", "V", "V", "V", "V", "H", "H", "H", "H", "H", "As", "Ga", "As", "As", "As", "Ga", "Ga", "Ga", "Ga", "As", "As", "Ga", "Ga", "As", "Ga", "As", "As", "As", "As", "As", "Ga", "Ga", "Ga", "Ga", "Ga", "Ga", "Ga", "Ga", "As", "As", "As", "As", "Ga", "As", "Ga", "As", "Ga", "As", "Ga", "As", "Ga", "As", "Ga", "As", "Ga", "As", "Ga", "As", "Ga", "As", "Ga", "As", "Ga", "As", "Ga", "As", "Ga", "As", "Ga", "As", "Ga", "As", "Ga", "As", "Ga", "As", "Ga", "As", "Ga", "As", "Ga", "As", "Ga", "As", "Ga", "As", "Ga", "As", "Ga", "As", "Ga", "As", "Ga", "As", "Ga", "As", "Ga", "As", "As", "As", "As", "As", "Ga", "Ga", "Ga", "Ga", "Ga", "Ga", "Ga", "Ga", "As", "As", "As", "As", "As", "Ga", "As", "Ga", "As", "Ga", "Ga", "As", "Ga", "Ga", "As", "Ga", "Ga", "As", "As", "As", "H", "H", "H", "H", "H", "H", "V", "V", "V", "V", "V", "V", "V", "V", "V", "V", "V", "V", "V", "V", "H", "H", "H", "H", "H", "H", "V", "V", "V", "V", "V", "V", "V", "V", "V", "V", "V", "V", "V", "V", "H", "H", "H", "H", "H", "H", "H", "V", "V", "V", "V", "V", "V", "V", "V", "V", "V", "V", "V", "V", "V", "H", "H", "H", "H", "H", "H", "H", "V", "V", "V", "V", "V", "V", "V", "V", "V", "V", "V", "V", "V", "V", "H", "H", "H", "H", "H", "H", "H", "V", "V", "V", "V", "V", "V", "V"], "cartesian_positions_angstrom": [[4.624, 8.266, -18.524], [-2.258, 5.008, -18.426], [-1.113, 7.548, -18.354], [3.468, 5.797, -18.334], [2.309, 3.45, -18.259], [-6.86, 6.737, -18.235], [0.028, 10.042, -18.27], [-1.455, 6.195, -17.32], [0.341, 8.997, -16.874], [-3.92, 6.059, -17.246], [6.734, 5.301, -17.021], [-2.455, 8.513, -17.077], [-0.208, 2.133, -17.014], [1.927, 6.727, -17.26], [2.849, 9.352, -17.098], [0.787, 4.42, -17.131], [4.997, 7.353, -17.076], [-3.64, 4.539, -16.427], [5.056, 5.814, -16.278], [3.859, 3.593, -16.303], [-5.279, 6.84, -16.255], [3.345, 7.878, -16.271], [-2.651, 6.96, -16.209], [-1.844, 2.759, -16.212], [-0.783, 5.092, -16.167], [1.017, 3.075, -15.975], [2.157, 5.466, -16.005], [0.369, 7.454, -16.03], [-1.236, 9.426, -16.031], [1.541, 10.058, -16.026], [-0.126, 0.689, -16.005], [-4.012, 7.744, -15.318], [5.237, 4.318, -15.252], [-3.391, 3.169, -15.321], [2.42, 3.934, -15.142], [-0.656, 3.637, -15.13], [-1.411, 7.445, -14.24], [-4.381, 5.48, -14.245], [2.07, 7.667, -14.209], [6.096, 6.896, -14.127], [1.566, 1.4, -14.065], [3.841, 5.629, -14.074], [0.533, 5.521, -14.029], [-0.103, 10.747, -13.895], [-2.011, 2.852, -12.211], [3.995, 4.175, -12.083], [-4.0, 4.336, -12.092], [1.932, 2.81, -12.024], [-1.973, 8.437, -12.03], [0.001, 4.304, -11.999], [2.06, 8.55, -11.898], [0.001, 9.825, -11.739], [5.992, 7.143, -10.103], [-6.007, 7.09, -10.009], [-2.022, 7.068, -10.003], [2.046, 7.025, -10.005], [4.05, 5.613, -10.061], [-4.01, 5.663, -10.019], [-0.011, 5.68, -9.985], [-0.023, 11.423, -9.926], [-2.021, 2.826, -8.04], [2.01, 8.496, -8.023], [-2.008, 8.506, -8.013], [2.019, 2.846, -8.014], [4.023, 4.257, -8.019], [-4.018, 4.249, -8.02], [-0.003, 4.24, -8.008], [-0.003, 9.921, -7.995], [-4.01, 5.671, -6.015], [2.005, 7.088, -6.015], [0.0, 0.0, -6.015], [-2.005, 7.088, -6.015], [0.0, 5.671, -6.015], [-2.005, 1.418, -6.015], [4.01, 5.671, -6.015], [2.005, 1.418, -6.015], [-2.005, 8.506, -4.01], [-4.01, 4.253, -4.01], [2.005, 2.835, -4.01], [0.0, 9.924, -4.01], [2.005, 8.506, -4.01], [0.0, 4.253, -4.01], [-2.005, 2.835, -4.01], [4.01, 4.253, -4.01], [-8.019, 5.671, -2.005], [-2.005, 7.088, -2.005], [4.01, 5.671, -2.005], [2.005, 1.418, -2.005], [-4.01, 5.671, -2.005], [2.005, 7.088, -2.005], [0.0, 5.671, -2.005], [6.015, 7.088, -2.005], [2.005, 2.835, 0.0], [0.0, 9.924, 0.0], [-2.005, 2.835, 0.0], [4.01, 4.253, 0.0], [-2.005, 8.506, 0.0], [-4.01, 4.253, 0.0], [2.005, 8.506, 0.0], [0.0, 4.253, 0.0], [4.01, 5.671, 2.005], [-6.015, 7.088, 2.005], [0.0, 5.671, 2.005], [-2.005, 1.418, 2.005], [0.0, 0.0, 2.005], [-2.005, 7.088, 2.005], [-4.01, 5.671, 2.005], [2.005, 7.088, 2.005], [-2.005, 2.835, 4.01], [4.01, 4.253, 4.01], [2.005, 8.506, 4.01], [0.0, 4.253, 4.01], [2.005, 2.835, 4.01], [0.0, 9.924, 4.01], [-2.005, 8.506, 4.01], [-4.01, 4.253, 4.01], [0.0, 5.671, 6.015], [-2.005, 1.418, 6.015], [-4.01, 5.671, 6.015], [2.005, 7.088, 6.015], [4.01, 5.671, 6.015], [-6.015, 7.088, 6.015], [0.0, 0.0, 6.015], [-2.005, 7.088, 6.015], [0.024, 4.245, 7.98], [-4.001, 4.243, 8.018], [-0.022, 9.918, 8.019], [3.998, 4.274, 8.023], [-2.035, 8.516, 8.012], [2.008, 8.523, 8.02], [-1.992, 2.844, 8.024], [2.018, 2.816, 8.027], [0.026, 5.769, 9.883], [4.027, 5.748, 9.99], [-0.057, 11.314, 10.037], [-4.015, 5.573, 10.073], [-2.044, 7.036, 9.974], [-6.021, 6.982, 9.99], [2.019, 7.167, 10.063], [6.017, 7.142, 10.066], [0.029, 4.281, 11.756], [2.024, 2.893, 11.815], [4.081, 4.199, 11.868], [-1.937, 8.374, 12.002], [-0.068, 9.929, 12.063], [-1.959, 2.909, 12.092], [1.967, 8.527, 12.158], [-4.027, 4.308, 12.212], [0.207, 5.076, 13.997], [6.807, 5.151, 14.069], [-1.755, 6.952, 14.141], [3.665, 4.724, 14.201], [-4.183, 5.892, 14.163], [2.289, 2.332, 14.21], [-1.077, 1.989, 14.233], [1.77, 7.083, 14.188], [-0.163, 8.905, 15.263], [-7.088, 5.646, 15.278], [2.702, 9.342, 15.342], [-2.688, 4.013, 15.307], [4.377, 7.262, 15.366], [-3.255, 8.511, 15.338], [0.534, 3.032, 15.915], [-1.801, 9.342, 16.028], [-0.004, 7.323, 16.096], [1.668, 5.329, 16.094], [-1.252, 5.035, 16.082], [-5.758, 6.517, 16.225], [1.13, 9.775, 16.25], [4.693, 5.731, 16.343], [7.488, 6.226, 16.265], [2.882, 7.83, 16.273], [-2.419, 2.493, 16.285], [-2.99, 7.035, 16.297], [3.368, 3.332, 16.309], [-4.1, 4.514, 16.357], [3.034, 6.166, 16.821], [-0.494, 10.258, 16.867], [-2.719, 5.466, 16.971], [0.777, 1.706, 17.078], [-0.97, 3.451, 16.741], [-1.656, 8.61, 17.614], [0.253, 5.088, 18.193], [1.398, 7.541, 18.279], [-0.878, 2.665, 18.312], [5.973, 5.953, 18.327], [-5.495, 4.297, 18.335], [-3.206, 9.209, 18.374], [-4.363, 6.789, 18.379], [-7.165, 6.222, 18.459], [1.979, 3.039, 18.354], [-2.59, 4.605, 18.493], [3.154, 5.451, 18.446], [-1.422, 7.004, 18.345], [4.293, 7.905, 18.455], [-0.253, 9.457, 18.414], [-4.168, 5.26, 19.245], [-2.928, 7.655, 19.169], [0.502, 4.102, 19.648], [6.22, 4.5, 19.282], [1.507, 6.027, 19.171], [-0.702, 1.669, 19.736], [2.805, 8.996, 19.772], [1.187, 9.632, 20.516], [-5.705, 6.445, 20.491], [-2.259, 2.36, 20.496], [3.443, 3.22, 20.533], [-1.109, 4.773, 20.439], [4.604, 5.624, 20.54], [0.034, 7.165, 20.428], [7.502, 5.805, 20.603], [0.642, 2.607, 20.592], [-3.931, 4.286, 20.684], [1.787, 5.064, 20.628], [-2.785, 6.698, 20.636], [2.932, 7.485, 20.651], [-1.645, 9.065, 20.632], [-5.514, 5.099, 21.638], [-4.37, 7.375, 21.45], [-0.847, 3.546, 21.712], [4.833, 4.114, 21.453], [0.363, 6.113, 21.827], [6.002, 6.74, 21.682], [1.297, 8.119, 21.422], [-0.148, 9.208, 22.638], [-7.044, 5.977, 22.672], [4.442, 7.665, 22.711], [2.136, 2.794, 22.736], [-2.424, 4.402, 22.666], [3.287, 5.261, 22.751], [-1.281, 6.799, 22.619], [6.17, 5.408, 22.841], [-0.71, 2.144, 22.813], [2.767, 9.552, 22.906], [0.455, 4.61, 22.776], [-4.128, 6.33, 22.87], [1.63, 7.103, 22.839], [-3.008, 8.726, 22.861], [1.386, 10.635, 24.067], [-5.777, 6.948, 23.645], [-2.234, 3.099, 23.873], [3.416, 3.798, 23.764], [-1.054, 5.713, 23.972], [4.669, 6.402, 23.945], [0.223, 8.13, 24.001], [-1.486, 8.83, 24.78], [-0.326, 11.204, 24.858], [3.157, 7.278, 24.941], [0.846, 2.329, 24.891], [-3.72, 4.024, 24.91], [1.996, 4.802, 24.919], [-2.615, 6.423, 24.849]]}}, {"contact_face": "(001)", "contact_strains_percent": [1.7, -1.5], "area_angstrom2": 90.9, "formula": "H51As52Ga52V84", "electron_barrier_eV": 0.24, "hole_barrier_eV": 0.99, "interface_energy_J_per_m2": 0.82, "k_mesh": [4, 4, 1], "largest_force_eV_per_angstrom": 0.093, "relaxation_settled": true, "thickest_mixed_layer_angstrom": 0.0, "contact_atoms": 135, "contact_atoms_over_3.6_angstrom_from_the_semiconductors": 86, "structure_from_the_learned_potential": {"lattice_angstrom": [[8.019, 5.671, 0.0], [-8.019, 5.671, 0.0], [3.714, 3.262, 39.508]], "species": ["V", "V", "V", "V", "V", "V", "V", "V", "V", "V", "V", "V", "V", "V", "H", "H", "H", "H", "H", "V", "V", "V", "V", "V", "V", "V", "V", "V", "V", "V", "V", "V", "V", "H", "H", "H", "H", "H", "H", "As", "Ga", "As", "As", "Ga", "Ga", "As", "Ga", "As", "Ga", "As", "As", "Ga", "Ga", "As", "Ga", "Ga", "Ga", "Ga", "Ga", "As", "As", "As", "As", "Ga", "As", "Ga", "As", "Ga", "As", "Ga", "As", "Ga", "As", "Ga", "As", "Ga", "As", "Ga", "As", "Ga", "As", "Ga", "As", "Ga", "As", "Ga", "As", "Ga", "As", "Ga", "As", "Ga", "As", "Ga", "As", "Ga", "As", "Ga", "As", "Ga", "As", "Ga", "As", "Ga", "As", "Ga", "As", "Ga", "As", "Ga", "As", "Ga", "As", "Ga", "As", "Ga", "As", "Ga", "As", "As", "As", "As", "As", "Ga", "Ga", "Ga", "Ga", "As", "Ga", "Ga", "Ga", "As", "Ga", "As", "As", "Ga", "Ga", "As", "Ga", "As", "As", "Ga", "As", "H", "H", "H", "H", "H", "H", "H", "H", "V", "V", "V", "V", "V", "V", "V", "V", "V", "V", "V", "V", "V", "V", "H", "H", "H", "H", "V", "V", "V", "V", "V", "V", "V", "V", "V", "V", "V", "V", "V", "V", "H", "H", "H", "H", "H", "H", "H", "H", "H", "H", "H", "H", "H", "H", "V", "V", "V", "V", "V", "V", "V", "V", "V", "V", "V", "V", "V", "V", "V", "V", "V", "V", "V", "V", "V", "V", "V", "V", "V", "V", "V", "V", "H", "H", "H", "H", "H", "H", "H", "H", "H", "H", "H", "H", "H", "H"], "cartesian_positions_angstrom": [[-1.874, 9.733, -16.468], [-1.267, 5.294, -16.43], [-2.488, 2.828, -16.424], [-0.152, 7.719, -16.418], [3.307, 3.823, -16.412], [-3.018, 7.285, -16.398], [-5.898, 6.907, -16.31], [-0.748, 0.817, -16.36], [0.966, 10.149, -16.338], [4.439, 6.148, -16.323], [-4.156, 4.871, -16.299], [0.384, 3.29, -16.317], [1.519, 5.793, -16.294], [2.711, 8.195, -16.253], [1.954, 2.915, -15.623], [-4.066, 8.232, -15.267], [3.191, 4.43, -14.772], [-2.498, 3.465, -14.777], [-5.731, 6.23, -14.688], [-1.536, 7.468, -14.416], [5.888, 6.31, -14.308], [-0.553, 9.878, -14.319], [-0.879, 3.002, -14.299], [1.226, 7.98, -14.233], [-2.569, 5.138, -14.263], [0.207, 5.507, -14.234], [4.815, 3.866, -14.242], [0.703, 0.975, -14.131], [-5.588, 4.575, -14.11], [4.152, 8.325, -14.069], [2.994, 6.051, -14.09], [-4.291, 6.91, -14.045], [1.838, 3.596, -13.958], [-0.363, 8.293, -13.392], [-1.296, 6.044, -13.34], [-0.815, 1.447, -13.321], [6.054, 4.773, -13.339], [1.412, 6.456, -13.235], [4.427, 6.764, -13.24], [0.662, 10.415, -12.295], [-2.878, 7.974, -12.212], [-3.909, 4.845, -12.218], [0.124, 4.024, -12.119], [-2.114, 2.765, -12.091], [2.509, 8.43, -12.06], [3.558, 4.397, -12.099], [2.231, 2.066, -12.018], [6.014, 7.019, -10.086], [0.012, 5.689, -10.208], [-2.01, 7.143, -10.07], [2.013, 7.179, -10.026], [0.059, 11.31, -10.03], [3.943, 5.689, -10.01], [-5.982, 7.017, -9.769], [-3.951, 5.683, -9.832], [-1.946, 2.777, -8.043], [-2.011, 8.51, -8.009], [1.992, 8.521, -7.979], [1.989, 2.93, -7.932], [-0.013, 4.317, -8.104], [-0.013, 9.908, -8.036], [4.017, 4.268, -8.032], [-3.961, 4.162, -7.979], [-4.01, 5.671, -6.015], [2.005, 7.088, -6.015], [0.0, 0.0, -6.015], [-2.005, 7.088, -6.015], [0.0, 5.671, -6.015], [-2.005, 1.418, -6.015], [4.01, 5.671, -6.015], [2.005, 1.418, -6.015], [-2.005, 8.506, -4.01], [-4.01, 4.253, -4.01], [2.005, 2.835, -4.01], [0.0, 9.924, -4.01], [2.005, 8.506, -4.01], [0.0, 4.253, -4.01], [-2.005, 2.835, -4.01], [4.01, 4.253, -4.01], [-8.019, 5.671, -2.005], [-2.005, 7.088, -2.005], [4.01, 5.671, -2.005], [2.005, 1.418, -2.005], [-4.01, 5.671, -2.005], [2.005, 7.088, -2.005], [0.0, 5.671, -2.005], [6.015, 7.088, -2.005], [2.005, 2.835, 0.0], [0.0, 9.924, 0.0], [-2.005, 2.835, 0.0], [4.01, 4.253, 0.0], [-2.005, 8.506, 0.0], [-4.01, 4.253, 0.0], [2.005, 8.506, 0.0], [0.0, 4.253, 0.0], [4.01, 5.671, 2.005], [-6.015, 7.088, 2.005], [0.0, 5.671, 2.005], [-2.005, 1.418, 2.005], [0.0, 0.0, 2.005], [-2.005, 7.088, 2.005], [-4.01, 5.671, 2.005], [2.005, 7.088, 2.005], [-2.005, 2.835, 4.01], [4.01, 4.253, 4.01], [2.005, 8.506, 4.01], [0.0, 4.253, 4.01], [2.005, 2.835, 4.01], [0.0, 9.924, 4.01], [-2.005, 8.506, 4.01], [-4.01, 4.253, 4.01], [0.0, 5.671, 6.015], [-2.005, 1.418, 6.015], [-4.01, 5.671, 6.015], [2.005, 7.088, 6.015], [4.01, 5.671, 6.015], [-6.015, 7.088, 6.015], [0.0, 0.0, 6.015], [-2.005, 7.088, 6.015], [-0.012, 4.239, 8.02], [-4.006, 4.234, 8.022], [4.048, 4.246, 8.05], [-0.037, 9.944, 8.073], [1.982, 8.575, 7.931], [2.009, 2.864, 7.987], [-1.997, 2.823, 7.999], [-2.002, 8.451, 8.045], [2.001, 7.031, 9.822], [0.016, 5.651, 10.002], [4.051, 5.738, 9.996], [-4.101, 5.617, 10.018], [-6.016, 7.104, 9.984], [-0.015, 11.346, 10.109], [-2.061, 6.995, 10.078], [6.058, 7.194, 10.101], [1.884, 8.123, 11.895], [2.36, 2.633, 12.061], [-0.052, 9.759, 12.098], [-2.235, 8.376, 12.086], [-4.524, 4.374, 12.122], [0.428, 4.408, 12.147], [-1.668, 2.914, 12.135], [4.02, 4.574, 12.184], [-3.745, 6.721, 13.294], [2.13, 6.135, 13.305], [-6.676, 6.306, 13.324], [-0.919, 7.111, 13.351], [-2.084, 4.847, 13.367], [-0.352, 1.48, 13.364], [6.346, 5.887, 13.43], [4.728, 7.82, 13.427], [1.693, 9.248, 14.081], [2.23, 4.56, 14.144], [0.617, 6.586, 14.15], [-4.045, 8.272, 14.149], [-5.15, 5.931, 14.166], [-3.335, 3.865, 14.194], [-0.014, 11.158, 14.24], [1.048, 2.215, 14.234], [-1.003, 8.685, 14.267], [3.378, 6.967, 14.277], [-1.82, 1.758, 14.329], [-0.686, 4.217, 14.348], [-2.279, 6.313, 14.338], [5.11, 5.087, 14.378], [3.229, 8.686, 14.711], [-2.634, 9.086, 14.767], [-0.969, 8.066, 15.87], [6.517, 6.826, 15.908], [2.664, 2.431, 16.294], [2.076, 6.838, 16.313], [0.953, 4.447, 16.315], [-6.456, 5.692, 16.312], [-3.613, 6.086, 16.351], [3.781, 4.862, 16.396], [3.246, 9.311, 16.369], [-0.726, 6.405, 16.383], [0.466, 8.943, 16.356], [-0.126, 2.09, 16.442], [-1.939, 4.045, 16.437], [6.69, 5.194, 16.497], [4.908, 7.277, 16.466], [-2.549, 8.503, 16.45], [3.861, 3.336, 17.304], [-1.999, 7.5, 17.773], [-0.793, 5.019, 17.426], [1.098, 3.086, 17.424], [-5.292, 6.658, 17.33], [-3.608, 4.624, 17.384], [-1.348, 3.005, 17.758], [-0.065, 0.553, 17.327], [1.686, 9.908, 17.327], [3.785, 8.308, 17.749], [5.497, 6.258, 17.786], [-0.559, 9.803, 17.643], [0.441, 7.457, 17.322], [2.583, 5.866, 17.72], [3.78, 6.812, 18.737], [5.487, 4.799, 18.79], [-0.788, 8.458, 18.75], [0.955, 6.441, 18.705], [2.633, 4.372, 18.702], [-3.623, 8.069, 18.744], [-1.918, 6.023, 18.757], [-0.186, 4.008, 18.756], [1.553, 1.954, 18.726], [-4.75, 5.632, 18.708], [-3.056, 3.615, 18.782], [6.659, 7.235, 18.795], [0.388, 10.898, 18.735], [2.101, 8.858, 18.731], [4.179, 4.554, 20.81], [-2.063, 8.252, 20.856], [-0.378, 6.201, 20.776], [1.342, 4.133, 20.768], [-4.95, 7.798, 20.756], [-3.232, 5.797, 20.818], [-1.473, 3.782, 20.894], [0.222, 1.72, 20.772], [-6.069, 5.369, 20.753], [3.644, 9.04, 20.792], [5.345, 7.022, 20.838], [-0.948, 10.677, 20.809], [0.751, 8.607, 20.782], [2.463, 6.565, 20.781], [-3.339, 9.216, 22.2], [-2.037, 6.791, 21.856], [-0.2, 5.078, 22.124], [1.675, 3.198, 22.236], [-4.474, 6.784, 22.132], [-2.681, 4.793, 22.181], [-1.868, 2.444, 21.992], [0.487, 12.038, 22.184], [1.821, 9.661, 21.856], [3.616, 7.563, 21.802], [5.448, 5.466, 21.737], [-0.749, 9.345, 21.96], [1.185, 7.584, 22.168], [2.92, 5.572, 22.189]]}, "structure_relaxed_in_r2scan": {"lattice_angstrom": [[8.019, 5.671, 0.0], [-8.019, 5.671, 0.0], [3.477, 2.972, 39.353]], "species": ["V", "V", "V", "V", "V", "V", "V", "V", "V", "V", "V", "V", "V", "V", "H", "H", "H", "H", "H", "V", "V", "V", "V", "V", "V", "V", "V", "V", "V", "V", "V", "V", "V", "H", "H", "H", "H", "H", "H", "As", "Ga", "As", "As", "Ga", "Ga", "As", "Ga", "As", "Ga", "As", "As", "Ga", "Ga", "As", "Ga", "Ga", "Ga", "Ga", "Ga", "As", "As", "As", "As", "Ga", "As", "Ga", "As", "Ga", "As", "Ga", "As", "Ga", "As", "Ga", "As", "Ga", "As", "Ga", "As", "Ga", "As", "Ga", "As", "Ga", "As", "Ga", "As", "Ga", "As", "Ga", "As", "Ga", "As", "Ga", "As", "Ga", "As", "Ga", "As", "Ga", "As", "Ga", "As", "Ga", "As", "Ga", "As", "Ga", "As", "Ga", "As", "Ga", "As", "Ga", "As", "Ga", "As", "Ga", "As", "As", "As", "As", "As", "Ga", "Ga", "Ga", "Ga", "As", "Ga", "Ga", "Ga", "As", "Ga", "As", "As", "Ga", "Ga", "As", "Ga", "As", "As", "Ga", "As", "H", "H", "H", "H", "H", "H", "H", "H", "V", "V", "V", "V", "V", "V", "V", "V", "V", "V", "V", "V", "V", "V", "H", "H", "H", "H", "V", "V", "V", "V", "V", "V", "V", "V", "V", "V", "V", "V", "V", "V", "H", "H", "H", "H", "H", "H", "H", "H", "H", "H", "H", "H", "H", "H", "V", "V", "V", "V", "V", "V", "V", "V", "V", "V", "V", "V", "V", "V", "V", "V", "V", "V", "V", "V", "V", "V", "V", "V", "V", "V", "V", "V", "H", "H", "H", "H", "H", "H", "H", "H", "H", "H", "H", "H", "H", "H"], "cartesian_positions_angstrom": [[-1.847, 9.79, -16.367], [-1.224, 5.31, -16.36], [-2.383, 2.879, -16.364], [-0.087, 7.753, -16.342], [3.314, 3.702, -16.326], [-2.954, 7.307, -16.344], [-5.88, 6.909, -16.339], [-0.713, 0.848, -16.304], [1.02, 10.179, -16.28], [4.466, 6.167, -16.258], [-4.112, 4.908, -16.255], [0.415, 3.315, -16.284], [1.615, 5.765, -16.234], [2.756, 8.188, -16.223], [1.948, 2.809, -15.485], [-3.847, 8.283, -15.156], [3.235, 4.541, -14.813], [-2.482, 3.514, -14.744], [-5.699, 6.199, -14.76], [-1.536, 7.505, -14.374], [5.903, 6.368, -14.251], [-0.545, 9.9, -14.276], [-0.87, 3.01, -14.267], [1.243, 7.98, -14.208], [-2.548, 5.172, -14.201], [0.218, 5.535, -14.176], [4.855, 3.95, -14.183], [0.76, 1.018, -14.12], [-5.577, 4.614, -14.077], [4.163, 8.375, -14.038], [3.001, 6.074, -14.0], [-4.321, 6.973, -14.037], [1.891, 3.653, -13.938], [-0.348, 8.327, -13.357], [-1.275, 6.111, -13.274], [-0.746, 1.496, -13.262], [6.106, 4.847, -13.258], [1.397, 6.527, -13.161], [4.433, 6.853, -13.19], [0.698, 10.436, -12.285], [-2.937, 7.985, -12.161], [-3.912, 4.912, -12.212], [0.122, 4.027, -12.134], [-2.171, 2.774, -12.075], [2.582, 8.384, -12.051], [3.592, 4.453, -12.067], [2.296, 2.092, -12.005], [6.02, 7.025, -10.073], [-0.005, 5.671, -10.229], [-2.009, 7.137, -10.058], [1.982, 7.175, -10.022], [0.064, 11.313, -10.044], [3.94, 5.715, -9.986], [-5.985, 7.025, -9.766], [-3.958, 5.685, -9.825], [-1.944, 2.784, -8.047], [-2.012, 8.502, -8.021], [1.972, 8.52, -7.992], [1.988, 2.926, -7.942], [-0.011, 4.319, -8.084], [-0.029, 9.915, -8.024], [4.017, 4.269, -8.012], [-3.974, 4.154, -7.96], [-4.01, 5.671, -6.015], [2.005, 7.088, -6.015], [0.0, 0.0, -6.015], [-2.005, 7.088, -6.015], [0.0, 5.671, -6.015], [-2.005, 1.418, -6.015], [4.01, 5.671, -6.015], [2.005, 1.418, -6.015], [-2.005, 8.506, -4.01], [-4.01, 4.253, -4.01], [2.005, 2.835, -4.01], [0.0, 9.924, -4.01], [2.005, 8.506, -4.01], [0.0, 4.253, -4.01], [-2.005, 2.835, -4.01], [4.01, 4.253, -4.01], [-8.019, 5.671, -2.005], [-2.005, 7.088, -2.005], [4.01, 5.671, -2.005], [2.005, 1.418, -2.005], [-4.01, 5.671, -2.005], [2.005, 7.088, -2.005], [0.0, 5.671, -2.005], [6.015, 7.088, -2.005], [2.005, 2.835, 0.0], [0.0, 9.924, 0.0], [-2.005, 2.835, 0.0], [4.01, 4.253, 0.0], [-2.005, 8.506, 0.0], [-4.01, 4.253, 0.0], [2.005, 8.506, 0.0], [0.0, 4.253, 0.0], [4.01, 5.671, 2.005], [-6.015, 7.088, 2.005], [0.0, 5.671, 2.005], [-2.005, 1.418, 2.005], [0.0, 0.0, 2.005], [-2.005, 7.088, 2.005], [-4.01, 5.671, 2.005], [2.005, 7.088, 2.005], [-2.005, 2.835, 4.01], [4.01, 4.253, 4.01], [2.005, 8.506, 4.01], [0.0, 4.253, 4.01], [2.005, 2.835, 4.01], [0.0, 9.924, 4.01], [-2.005, 8.506, 4.01], [-4.01, 4.253, 4.01], [0.0, 5.671, 6.015], [-2.005, 1.418, 6.015], [-4.01, 5.671, 6.015], [2.005, 7.088, 6.015], [4.01, 5.671, 6.015], [-6.015, 7.088, 6.015], [0.0, 0.0, 6.015], [-2.005, 7.088, 6.015], [-0.017, 4.246, 8.005], [-3.989, 4.242, 7.998], [4.048, 4.237, 8.026], [-0.025, 9.967, 8.067], [1.991, 8.591, 7.935], [1.998, 2.867, 7.994], [-1.993, 2.814, 8.017], [-1.981, 8.461, 8.049], [2.024, 7.047, 9.796], [0.055, 5.658, 10.003], [4.057, 5.737, 9.972], [-4.087, 5.644, 9.99], [-6.025, 7.106, 9.965], [-0.032, 11.359, 10.15], [-2.029, 6.996, 10.057], [6.037, 7.216, 10.118], [1.932, 8.112, 11.893], [2.401, 2.605, 12.044], [-0.006, 9.764, 12.09], [-2.235, 8.394, 12.059], [-4.467, 4.389, 12.067], [0.465, 4.42, 12.114], [-1.813, 3.112, 12.064], [4.035, 4.612, 12.172], [-3.698, 6.793, 13.23], [2.171, 6.148, 13.259], [-6.634, 6.373, 13.27], [-0.837, 7.204, 13.284], [-2.039, 4.928, 13.346], [-0.297, 1.517, 13.322], [6.373, 5.986, 13.311], [4.758, 7.895, 13.389], [1.758, 9.31, 14.031], [2.267, 4.584, 14.083], [0.661, 6.622, 14.1], [-4.004, 8.319, 14.091], [-5.083, 5.952, 14.098], [-3.296, 3.904, 14.189], [0.024, 11.204, 14.172], [1.099, 2.225, 14.198], [-0.987, 8.737, 14.236], [3.425, 6.996, 14.201], [-1.784, 1.808, 14.282], [-0.657, 4.264, 14.299], [-2.215, 6.406, 14.286], [5.168, 5.158, 14.292], [3.267, 8.686, 14.686], [-2.614, 9.151, 14.732], [-0.943, 8.064, 15.817], [6.545, 6.794, 15.828], [2.697, 2.416, 16.216], [2.14, 6.871, 16.249], [0.995, 4.44, 16.234], [-6.434, 5.676, 16.243], [-3.584, 6.101, 16.29], [3.824, 4.869, 16.309], [3.296, 9.367, 16.306], [-0.691, 6.418, 16.292], [0.496, 8.936, 16.237], [-0.105, 2.068, 16.35], [-1.871, 4.076, 16.382], [6.728, 5.186, 16.417], [4.969, 7.308, 16.403], [-2.507, 8.54, 16.381], [3.871, 3.403, 17.296], [-2.283, 7.234, 17.525], [-0.584, 5.237, 17.574], [1.166, 3.125, 17.412], [-4.965, 6.949, 17.56], [-3.257, 4.9, 17.583], [-1.808, 2.668, 17.456], [0.265, 0.797, 17.512], [1.995, 10.169, 17.528], [3.344, 7.919, 17.364], [4.999, 5.833, 17.37], [-0.587, 9.701, 17.524], [0.757, 7.708, 17.514], [2.174, 5.46, 17.317], [3.746, 6.726, 18.663], [5.472, 4.73, 18.692], [-0.858, 8.356, 18.64], [0.862, 6.297, 18.619], [2.6, 4.297, 18.622], [-3.705, 7.98, 18.649], [-1.995, 5.932, 18.686], [-0.253, 3.884, 18.666], [1.478, 1.857, 18.628], [-4.833, 5.515, 18.624], [-3.139, 3.49, 18.681], [6.631, 7.151, 18.715], [0.336, 10.784, 18.643], [2.025, 8.731, 18.605], [4.109, 4.454, 20.71], [-2.177, 8.105, 20.732], [-0.492, 6.068, 20.721], [1.238, 4.028, 20.68], [-5.029, 7.69, 20.689], [-3.327, 5.678, 20.736], [-1.625, 3.657, 20.745], [0.107, 1.618, 20.709], [-6.173, 5.236, 20.672], [3.535, 8.881, 20.706], [5.239, 6.88, 20.751], [-1.007, 10.513, 20.71], [0.682, 8.47, 20.675], [2.375, 6.448, 20.674], [-3.7, 8.822, 21.912], [-1.938, 6.804, 21.936], [-0.263, 4.822, 21.983], [1.516, 2.82, 21.937], [-4.89, 6.36, 21.848], [-3.132, 4.318, 21.876], [-1.445, 2.396, 21.998], [0.412, 11.627, 21.85], [1.997, 9.604, 21.863], [3.921, 7.712, 22.013], [5.684, 5.519, 21.808], [-0.878, 9.175, 21.901], [0.738, 7.193, 21.905], [2.614, 5.196, 21.921]]}}, {"contact_face": "(11-1)", "contact_strains_percent": [6.8, -1.4], "area_angstrom2": 68.2, "formula": "H34As40Ga39V60", "electron_barrier_eV": 0.24, "hole_barrier_eV": 0.98, "interface_energy_J_per_m2": 0.82, "k_mesh": [6, 2, 1], "largest_force_eV_per_angstrom": 0.042, "relaxation_settled": true, "thickest_mixed_layer_angstrom": 0.0, "contact_atoms": 94, "contact_atoms_over_3.6_angstrom_from_the_semiconductors": 57, "structure_from_the_learned_potential": {"lattice_angstrom": [[0.0, 5.671, 0.0], [-12.029, 0.0, 0.0], [-3.333, 0.258, 39.12]], "species": ["V", "V", "V", "V", "V", "V", "V", "V", "V", "V", "H", "H", "H", "H", "H", "H", "V", "V", "V", "V", "V", "V", "V", "V", "V", "V", "H", "H", "H", "As", "As", "Ga", "Ga", "Ga", "As", "As", "As", "Ga", "As", "As", "Ga", "Ga", "Ga", "Ga", "Ga", "As", "As", "As", "Ga", "As", "Ga", "As", "Ga", "As", "Ga", "As", "Ga", "As", "Ga", "As", "Ga", "As", "Ga", "As", "Ga", "As", "Ga", "As", "Ga", "As", "Ga", "As", "Ga", "As", "Ga", "As", "Ga", "As", "Ga", "As", "Ga", "As", "Ga", "As", "Ga", "As", "Ga", "As", "Ga", "As", "As", "As", "As", "Ga", "Ga", "Ga", "Ga", "Ga", "As", "Ga", "As", "As", "As", "Ga", "As", "As", "Ga", "Ga", "H", "H", "H", "H", "H", "V", "V", "V", "V", "V", "V", "V", "V", "V", "V", "H", "H", "H", "H", "H", "V", "V", "V", "V", "V", "V", "V", "V", "V", "V", "H", "H", "H", "H", "H", "V", "V", "V", "V", "V", "V", "V", "V", "V", "V", "H", "H", "H", "H", "H", "V", "V", "V", "V", "V", "V", "V", "V", "V", "V", "H", "H", "H", "H", "H"], "cartesian_positions_angstrom": [[-4.947, 0.553, -16.491], [-0.101, 2.843, -16.438], [-2.534, 1.725, -16.452], [-9.712, 3.931, -16.371], [-7.296, 5.129, -16.367], [-2.469, 4.708, -16.356], [-0.034, 5.804, -16.326], [-4.871, 3.589, -16.352], [-7.232, 2.405, -16.318], [-9.635, 1.241, -16.281], [-4.309, 2.038, -15.619], [-9.038, 5.401, -15.485], [-11.494, 4.329, -15.484], [-2.174, 3.192, -15.399], [-0.362, 2.405, -14.721], [-9.831, 3.432, -14.623], [-5.877, 1.519, -14.463], [-1.295, 0.891, -14.366], [-3.662, 5.52, -14.31], [-10.785, 1.951, -14.225], [-3.553, 2.793, -14.195], [-1.109, 3.96, -14.174], [-5.965, 4.386, -14.187], [-8.174, 0.486, -14.136], [-8.181, 3.072, -14.143], [-10.548, 4.98, -14.057], [-2.122, 5.294, -13.474], [-4.389, 1.347, -13.437], [-6.54, 0.283, -13.4], [-11.956, 0.411, -12.449], [-11.624, 3.403, -12.216], [-6.352, 2.656, -12.208], [-9.354, 1.776, -12.176], [-2.064, 2.45, -12.19], [-8.418, 4.61, -12.195], [-4.302, 4.215, -12.188], [-6.056, 1.386, -10.108], [-4.033, 5.625, -10.125], [-2.096, 1.454, -9.967], [-9.881, 1.387, -9.833], [-12.021, 5.876, -9.926], [-7.988, 5.564, -9.896], [-5.969, 2.76, -8.039], [-2.066, 2.88, -7.983], [-10.005, 2.916, -7.94], [-0.021, 4.258, -8.077], [-4.053, 4.28, -8.061], [-7.944, 4.176, -7.955], [0.0, 0.0, -6.015], [-2.005, 1.418, -6.015], [-8.019, 0.0, -6.015], [-10.024, 1.418, -6.015], [-4.01, 0.0, -6.015], [-6.015, 1.418, -6.015], [-10.024, 2.835, -4.01], [0.0, 4.253, -4.01], [-6.015, 2.835, -4.01], [-8.019, 4.253, -4.01], [-2.005, 2.835, -4.01], [-4.01, 4.253, -4.01], [-8.019, 0.0, -2.005], [-10.024, 1.418, -2.005], [-4.01, 0.0, -2.005], [-6.015, 1.418, -2.005], [0.0, 0.0, -2.005], [-2.005, 1.418, -2.005], [-6.015, 2.835, 0.0], [-8.019, 4.253, 0.0], [-2.005, 2.835, 0.0], [-4.01, 4.253, 0.0], [-10.024, 2.835, 0.0], [-12.029, 4.253, 0.0], [-4.01, 0.0, 2.005], [-6.015, 1.418, 2.005], [0.0, 0.0, 2.005], [-2.005, 1.418, 2.005], [-8.019, 0.0, 2.005], [-10.024, 1.418, 2.005], [-2.005, 2.835, 4.01], [-4.01, 4.253, 4.01], [-10.024, 2.835, 4.01], [-12.029, 4.253, 4.01], [-6.015, 2.835, 4.01], [-8.019, 4.253, 4.01], [0.0, 0.0, 6.015], [-2.005, 1.418, 6.015], [-8.019, 0.0, 6.015], [-10.024, 1.418, 6.015], [-4.01, 0.0, 6.015], [-6.015, 1.418, 6.015], [-4.016, 4.238, 8.022], [-8.019, 4.25, 8.033], [-12.034, 4.257, 8.043], [-6.02, 2.842, 7.996], [-10.041, 2.848, 7.992], [-1.994, 2.834, 8.01], [-4.027, 5.703, 9.966], [-8.02, 5.74, 9.972], [-10.037, 1.409, 9.986], [-11.998, 5.587, 10.102], [-1.982, 1.354, 10.011], [-6.022, 1.485, 10.049], [-4.011, 4.38, 12.062], [-9.886, 2.641, 12.059], [-0.068, 4.052, 12.106], [-8.024, 4.558, 12.118], [-5.961, 2.822, 12.102], [-2.209, 2.493, 12.108], [-10.192, 5.657, 12.96], [-0.138, 1.075, 13.39], [-5.674, 0.392, 13.39], [-2.362, 5.728, 13.425], [-7.968, 1.944, 13.432], [-8.915, 0.515, 14.016], [-1.728, 4.14, 14.05], [-6.458, 4.617, 14.148], [-4.042, 2.822, 14.134], [-4.031, 5.869, 14.17], [-11.349, 5.268, 14.193], [-11.347, 2.532, 14.199], [-8.846, 3.459, 14.28], [-6.422, 1.676, 14.321], [-1.648, 1.37, 14.36], [-10.467, 1.041, 14.748], [-5.678, 3.192, 14.845], [-3.405, 4.325, 14.899], [-8.187, 1.298, 15.474], [-0.939, 4.782, 15.483], [-7.58, 5.408, 16.248], [-9.982, 4.312, 16.268], [-0.339, 3.225, 16.281], [-2.766, 2.074, 16.308], [-5.156, 0.889, 16.328], [-2.706, 5.035, 16.403], [-0.309, 0.535, 16.423], [-5.11, 3.883, 16.386], [-7.523, 2.736, 16.402], [-9.95, 1.607, 16.364], [-4.546, 2.354, 17.152], [-2.082, 3.508, 17.128], [-6.953, 1.152, 17.185], [-9.315, 5.745, 17.1], [-11.715, 4.643, 17.13], [-1.392, 1.264, 18.459], [-11.01, 2.386, 18.441], [-3.794, 0.114, 18.437], [-6.2, 4.639, 18.423], [-8.618, 3.509, 18.417], [-1.318, 4.25, 18.555], [-10.944, 5.389, 18.53], [-3.718, 3.116, 18.532], [-6.128, 1.982, 18.524], [-8.544, 0.832, 18.513], [-3.157, 1.57, 19.296], [-0.708, 2.71, 19.279], [-5.559, 0.428, 19.271], [-7.959, 4.956, 19.256], [-10.341, 3.842, 19.25], [-0.014, 0.457, 20.603], [-9.649, 1.597, 20.568], [-2.405, 4.999, 20.602], [-4.812, 3.874, 20.582], [-7.23, 2.738, 20.552], [0.065, 3.464, 20.7], [-9.571, 4.61, 20.662], [-2.331, 2.33, 20.689], [-4.739, 1.208, 20.652], [-7.147, 0.068, 20.634], [-1.76, 0.79, 21.434], [-11.373, 1.905, 21.414], [-4.181, 5.339, 21.404], [-6.58, 4.188, 21.382], [-8.982, 3.056, 21.384]]}, "structure_relaxed_in_r2scan": {"lattice_angstrom": [[0.0, 5.671, 0.0], [-12.029, 0.0, 0.0], [-3.293, 0.341, 39.065]], "species": ["V", "V", "V", "V", "V", "V", "V", "V", "V", "V", "H", "H", "H", "H", "H", "H", "V", "V", "V", "V", "V", "V", "V", "V", "V", "V", "H", "H", "H", "As", "As", "Ga", "Ga", "Ga", "As", "As", "As", "Ga", "As", "As", "Ga", "Ga", "Ga", "Ga", "Ga", "As", "As", "As", "Ga", "As", "Ga", "As", "Ga", "As", "Ga", "As", "Ga", "As", "Ga", "As", "Ga", "As", "Ga", "As", "Ga", "As", "Ga", "As", "Ga", "As", "Ga", "As", "Ga", "As", "Ga", "As", "Ga", "As", "Ga", "As", "Ga", "As", "Ga", "As", "Ga", "As", "Ga", "As", "Ga", "As", "As", "As", "As", "Ga", "Ga", "Ga", "Ga", "Ga", "As", "Ga", "As", "As", "As", "Ga", "As", "As", "Ga", "Ga", "H", "H", "H", "H", "H", "V", "V", "V", "V", "V", "V", "V", "V", "V", "V", "H", "H", "H", "H", "H", "V", "V", "V", "V", "V", "V", "V", "V", "V", "V", "H", "H", "H", "H", "H", "V", "V", "V", "V", "V", "V", "V", "V", "V", "V", "H", "H", "H", "H", "H", "V", "V", "V", "V", "V", "V", "V", "V", "V", "V", "H", "H", "H", "H", "H"], "cartesian_positions_angstrom": [[-4.948, 0.549, -16.444], [-0.131, 2.863, -16.402], [-2.546, 1.736, -16.43], [-9.686, 3.976, -16.377], [-7.28, 5.142, -16.326], [-2.457, 4.706, -16.316], [-0.057, 5.827, -16.297], [-4.869, 3.572, -16.284], [-7.237, 2.426, -16.273], [-9.643, 1.299, -16.252], [-4.272, 1.994, -15.564], [-8.984, 5.428, -15.526], [-11.361, 4.334, -15.643], [-2.181, 3.172, -15.338], [-0.417, 2.434, -14.681], [-9.868, 3.445, -14.645], [-5.85, 1.499, -14.424], [-1.388, 0.922, -14.336], [-3.719, 5.538, -14.248], [-10.822, 1.99, -14.208], [-3.556, 2.789, -14.138], [-1.163, 4.016, -14.123], [-6.006, 4.388, -14.155], [-8.179, 0.48, -14.118], [-8.223, 3.077, -14.142], [-10.661, 4.983, -14.127], [-2.183, 5.354, -13.36], [-4.41, 1.382, -13.321], [-6.554, 0.28, -13.349], [-12.037, 0.418, -12.468], [-11.568, 3.472, -12.177], [-6.4, 2.682, -12.189], [-9.296, 1.844, -12.153], [-2.035, 2.466, -12.142], [-8.495, 4.621, -12.179], [-4.327, 4.23, -12.158], [-6.065, 1.395, -10.108], [-4.045, 5.645, -10.13], [-2.096, 1.457, -9.934], [-9.887, 1.379, -9.842], [-12.021, 5.872, -9.949], [-7.993, 5.55, -9.915], [-5.972, 2.763, -8.05], [-2.055, 2.894, -7.981], [-10.004, 2.898, -7.968], [-0.01, 4.266, -8.065], [-4.052, 4.287, -8.051], [-7.951, 4.177, -7.946], [0.0, 0.0, -6.015], [-2.005, 1.418, -6.015], [-8.019, 0.0, -6.015], [-10.024, 1.418, -6.015], [-4.01, 0.0, -6.015], [-6.015, 1.418, -6.015], [-10.024, 2.835, -4.01], [0.0, 4.253, -4.01], [-6.015, 2.835, -4.01], [-8.019, 4.253, -4.01], [-2.005, 2.835, -4.01], [-4.01, 4.253, -4.01], [-8.019, 0.0, -2.005], [-10.024, 1.418, -2.005], [-4.01, 0.0, -2.005], [-6.015, 1.418, -2.005], [0.0, 0.0, -2.005], [-2.005, 1.418, -2.005], [-6.015, 2.835, 0.0], [-8.019, 4.253, 0.0], [-2.005, 2.835, 0.0], [-4.01, 4.253, 0.0], [-10.024, 2.835, 0.0], [-12.029, 4.253, 0.0], [-4.01, 0.0, 2.005], [-6.015, 1.418, 2.005], [0.0, 0.0, 2.005], [-2.005, 1.418, 2.005], [-8.019, 0.0, 2.005], [-10.024, 1.418, 2.005], [-2.005, 2.835, 4.01], [-4.01, 4.253, 4.01], [-10.024, 2.835, 4.01], [-12.029, 4.253, 4.01], [-6.015, 2.835, 4.01], [-8.019, 4.253, 4.01], [0.0, 0.0, 6.015], [-2.005, 1.418, 6.015], [-8.019, 0.0, 6.015], [-10.024, 1.418, 6.015], [-4.01, 0.0, 6.015], [-6.015, 1.418, 6.015], [-4.021, 4.24, 8.019], [-8.03, 4.246, 8.016], [-12.043, 4.266, 8.04], [-6.028, 2.844, 8.001], [-10.055, 2.847, 8.0], [-1.998, 2.831, 8.028], [-4.05, 5.708, 9.98], [-8.037, 5.721, 9.969], [-10.045, 1.411, 9.977], [-12.012, 5.594, 10.124], [-2.003, 1.356, 10.01], [-6.052, 1.479, 10.025], [-4.075, 4.384, 12.068], [-9.907, 2.628, 12.059], [-0.112, 4.032, 12.09], [-8.026, 4.607, 12.136], [-6.004, 2.833, 12.068], [-2.222, 2.531, 12.092], [-10.188, 5.684, 12.91], [-0.152, 1.111, 13.326], [-5.639, 0.388, 13.29], [-2.365, 5.695, 13.373], [-7.975, 1.923, 13.356], [-8.907, 0.509, 14.011], [-1.735, 4.116, 14.088], [-6.401, 4.618, 14.097], [-4.061, 2.794, 14.093], [-4.016, 5.849, 14.143], [-11.368, 5.274, 14.15], [-11.359, 2.5, 14.196], [-8.848, 3.427, 14.234], [-6.411, 1.641, 14.267], [-1.652, 1.323, 14.342], [-10.473, 1.018, 14.762], [-5.701, 3.143, 14.856], [-3.451, 4.247, 14.989], [-8.228, 1.318, 15.472], [-0.96, 4.828, 15.472], [-7.567, 5.423, 16.17], [-9.977, 4.316, 16.216], [-0.337, 3.225, 16.22], [-2.755, 2.089, 16.261], [-5.147, 0.922, 16.253], [-2.673, 5.059, 16.385], [-0.281, 0.55, 16.392], [-5.074, 3.899, 16.315], [-7.52, 2.763, 16.336], [-9.922, 1.62, 16.344], [-4.561, 2.319, 17.2], [-2.112, 3.469, 17.201], [-6.809, 0.626, 17.545], [-9.321, 5.693, 17.158], [-11.701, 4.595, 17.161], [-1.37, 1.317, 18.408], [-10.995, 2.429, 18.386], [-3.775, 0.183, 18.386], [-6.19, 4.708, 18.36], [-8.605, 3.551, 18.357], [-1.271, 4.319, 18.517], [-10.9, 5.432, 18.5], [-3.683, 3.176, 18.49], [-6.108, 2.033, 18.455], [-8.51, 0.882, 18.49], [-3.115, 1.589, 19.306], [-0.69, 2.717, 19.302], [-5.508, 0.43, 19.29], [-7.92, 4.936, 19.289], [-10.306, 3.837, 19.28], [0.04, 0.54, 20.56], [-9.611, 1.673, 20.544], [-2.362, 5.092, 20.556], [-4.779, 3.96, 20.533], [-7.201, 2.815, 20.505], [0.132, 3.555, 20.647], [-9.51, 4.679, 20.65], [-2.279, 2.422, 20.65], [-4.688, 1.284, 20.633], [-7.1, 0.126, 20.627], [-1.679, 0.843, 21.421], [-11.313, 1.951, 21.418], [-4.093, 5.374, 21.379], [-6.499, 4.199, 21.392], [-8.89, 3.088, 21.381]]}}, {"contact_face": "(001)", "contact_strains_percent": [6.7, -6.1], "area_angstrom2": 45.5, "formula": "H20As30Ga30V42", "electron_barrier_eV": 0.29, "hole_barrier_eV": 0.94, "interface_energy_J_per_m2": 0.94, "k_mesh": [4, 4, 1], "largest_force_eV_per_angstrom": 0.045, "relaxation_settled": true, "thickest_mixed_layer_angstrom": 0.0, "contact_atoms": 62, "contact_atoms_over_3.6_angstrom_from_the_semiconductors": 42, "structure_from_the_learned_potential": {"lattice_angstrom": [[4.01, 5.671, 0.0], [-4.01, 5.671, 0.0], [3.036, -0.279, 43.291]], "species": ["H", "H", "H", "H", "H", "H", "H", "V", "V", "V", "V", "V", "V", "V", "V", "V", "V", "V", "V", "V", "V", "H", "H", "As", "As", "Ga", "Ga", "Ga", "Ga", "As", "As", "As", "As", "Ga", "Ga", "Ga", "Ga", "As", "As", "Ga", "As", "Ga", "As", "Ga", "As", "Ga", "As", "Ga", "As", "Ga", "As", "Ga", "As", "Ga", "As", "Ga", "As", "Ga", "As", "Ga", "As", "Ga", "As", "Ga", "As", "Ga", "As", "As", "As", "Ga", "Ga", "Ga", "Ga", "As", "As", "As", "As", "Ga", "Ga", "Ga", "Ga", "As", "As", "H", "H", "H", "V", "V", "V", "V", "V", "V", "V", "H", "V", "V", "V", "V", "V", "V", "V", "H", "H", "H", "H", "H", "H", "H", "V", "V", "V", "V", "V", "V", "V", "V", "V", "V", "V", "V", "V", "V"], "cartesian_positions_angstrom": [[-1.417, 6.062, -21.108], [-0.81, 8.61, -21.027], [-0.228, 10.946, -21.11], [-1.959, 3.679, -21.094], [0.894, 4.544, -21.068], [1.476, 6.935, -19.763], [-1.713, 7.394, -19.7], [0.184, 2.686, -18.302], [-2.107, 4.293, -18.267], [3.634, 5.904, -18.248], [-0.977, 9.187, -18.22], [0.745, 5.115, -18.219], [1.306, 7.572, -18.16], [-1.532, 6.72, -18.12], [-1.12, 2.271, -16.281], [-0.728, 4.718, -16.229], [0.494, 9.486, -16.208], [-3.003, 6.267, -16.133], [2.193, 5.575, -16.154], [1.594, 3.14, -16.1], [-0.136, 7.136, -15.994], [-2.304, 4.776, -15.313], [-0.054, 3.305, -15.269], [1.571, 7.643, -14.288], [-1.879, 7.25, -14.188], [0.73, 5.18, -14.146], [-0.441, 10.932, -14.137], [1.979, 8.592, -12.03], [-1.97, 8.401, -12.001], [0.067, 4.208, -12.028], [-0.052, 9.954, -11.963], [1.996, 7.124, -10.057], [-1.986, 7.03, -10.003], [0.032, 5.648, -10.024], [-0.024, 11.374, -9.976], [-1.997, 8.49, -8.014], [2.001, 8.518, -8.014], [0.015, 4.238, -8.025], [-0.011, 9.922, -8.014], [0.0, 0.0, -6.015], [-2.005, 7.088, -6.015], [0.0, 5.671, -6.015], [2.005, 7.088, -6.015], [2.005, 2.835, -4.01], [0.0, 9.924, -4.01], [-2.005, 2.835, -4.01], [0.0, 4.253, -4.01], [-4.01, 5.671, -2.005], [-2.005, 7.088, -2.005], [0.0, 5.671, -2.005], [2.005, 7.088, -2.005], [2.005, 2.835, 0.0], [0.0, 9.924, 0.0], [-2.005, 2.835, 0.0], [0.0, 4.253, 0.0], [0.0, 0.0, 2.005], [-2.005, 7.088, 2.005], [0.0, 5.671, 2.005], [2.005, 7.088, 2.005], [-2.005, 8.506, 4.01], [0.0, 9.924, 4.01], [-2.005, 2.835, 4.01], [0.0, 4.253, 4.01], [0.0, 0.0, 6.015], [-2.005, 7.088, 6.015], [0.0, 5.671, 6.015], [2.005, 7.088, 6.015], [0.0, 9.902, 8.017], [-0.004, 4.257, 8.027], [-2.016, 8.506, 8.01], [2.013, 8.498, 8.014], [0.004, 11.326, 9.996], [-0.005, 5.687, 10.011], [2.02, 7.07, 10.032], [-2.021, 7.089, 10.038], [0.017, 9.839, 11.979], [-0.028, 4.319, 12.056], [-2.062, 8.541, 12.006], [2.048, 8.474, 12.034], [0.159, 11.028, 14.045], [0.014, 5.67, 14.114], [2.214, 7.088, 14.095], [-2.214, 7.275, 14.153], [-1.038, 3.781, 15.242], [0.144, 8.713, 15.33], [2.027, 4.465, 15.35], [0.061, 1.19, 16.11], [-1.651, 5.248, 16.14], [0.619, 3.599, 16.142], [1.784, 8.493, 16.185], [1.352, 5.893, 16.246], [-1.063, 7.681, 16.268], [-0.478, 10.062, 16.351], [0.523, 7.283, 16.894], [-2.424, 7.361, 18.255], [-0.669, 3.28, 18.232], [-2.918, 4.921, 18.254], [-0.122, 5.693, 18.25], [2.814, 6.503, 18.299], [2.17, 4.064, 18.326], [0.453, 8.187, 18.391], [2.266, 5.189, 19.697], [1.967, 7.745, 19.246], [0.671, 9.36, 19.667], [-0.623, 4.384, 19.637], [-3.723, 6.147, 19.256], [-0.068, 6.778, 19.688], [1.683, 2.69, 19.741], [-0.83, 8.045, 20.68], [3.766, 4.846, 20.608], [1.462, 6.467, 20.615], [0.341, 1.573, 20.662], [2.086, 8.854, 20.615], [0.877, 4.01, 20.576], [-1.414, 5.664, 20.589], [2.364, 4.403, 22.925], [2.934, 6.84, 22.855], [0.598, 8.5, 22.882], [-0.482, 3.615, 22.942], [-2.782, 5.246, 22.883], [0.028, 6.08, 22.891], [1.831, 1.976, 22.86]]}, "structure_relaxed_in_r2scan": {"lattice_angstrom": [[4.01, 5.671, 0.0], [-4.01, 5.671, 0.0], [2.941, -0.349, 43.231]], "species": ["H", "H", "H", "H", "H", "H", "H", "V", "V", "V", "V", "V", "V", "V", "V", "V", "V", "V", "V", "V", "V", "H", "H", "As", "As", "Ga", "Ga", "Ga", "Ga", "As", "As", "As", "As", "Ga", "Ga", "Ga", "Ga", "As", "As", "Ga", "As", "Ga", "As", "Ga", "As", "Ga", "As", "Ga", "As", "Ga", "As", "Ga", "As", "Ga", "As", "Ga", "As", "Ga", "As", "Ga", "As", "Ga", "As", "Ga", "As", "Ga", "As", "As", "As", "Ga", "Ga", "Ga", "Ga", "As", "As", "As", "As", "Ga", "Ga", "Ga", "Ga", "As", "As", "H", "H", "H", "V", "V", "V", "V", "V", "V", "V", "H", "V", "V", "V", "V", "V", "V", "V", "H", "H", "H", "H", "H", "H", "H", "V", "V", "V", "V", "V", "V", "V", "V", "V", "V", "V", "V", "V", "V"], "cartesian_positions_angstrom": [[-1.384, 6.053, -21.141], [-0.79, 8.613, -21.035], [-0.185, 10.975, -21.108], [-1.921, 3.718, -21.072], [0.921, 4.598, -21.052], [1.522, 7.012, -19.791], [-1.679, 7.446, -19.66], [0.196, 2.706, -18.244], [-2.104, 4.284, -18.215], [3.646, 5.915, -18.231], [-0.978, 9.172, -18.202], [0.744, 5.127, -18.2], [1.309, 7.564, -18.164], [-1.541, 6.712, -18.108], [-1.107, 2.258, -16.244], [-0.746, 4.711, -16.181], [0.458, 9.457, -16.227], [-3.025, 6.259, -16.117], [2.19, 5.581, -16.158], [1.638, 3.144, -16.062], [-0.185, 7.116, -15.996], [-2.378, 4.762, -15.3], [-0.046, 3.326, -15.237], [1.508, 7.663, -14.302], [-1.956, 7.196, -14.15], [0.769, 5.161, -14.121], [-0.452, 10.949, -14.118], [1.966, 8.584, -12.054], [-1.985, 8.41, -11.991], [0.048, 4.207, -12.012], [-0.06, 9.948, -11.95], [1.987, 7.119, -10.056], [-1.995, 7.031, -9.989], [0.023, 5.642, -10.021], [-0.033, 11.371, -9.98], [-2.003, 8.489, -8.019], [1.996, 8.509, -8.029], [0.008, 4.244, -8.015], [-0.014, 9.927, -8.009], [0.0, 0.0, -6.015], [-2.005, 7.088, -6.015], [0.0, 5.671, -6.015], [2.005, 7.088, -6.015], [2.005, 2.835, -4.01], [0.0, 9.924, -4.01], [-2.005, 2.835, -4.01], [0.0, 4.253, -4.01], [-4.01, 5.671, -2.005], [-2.005, 7.088, -2.005], [0.0, 5.671, -2.005], [2.005, 7.088, -2.005], [2.005, 2.835, 0.0], [0.0, 9.924, 0.0], [-2.005, 2.835, 0.0], [0.0, 4.253, 0.0], [0.0, 0.0, 2.005], [-2.005, 7.088, 2.005], [0.0, 5.671, 2.005], [2.005, 7.088, 2.005], [-2.005, 8.506, 4.01], [0.0, 9.924, 4.01], [-2.005, 2.835, 4.01], [0.0, 4.253, 4.01], [0.0, 0.0, 6.015], [-2.005, 7.088, 6.015], [0.0, 5.671, 6.015], [2.005, 7.088, 6.015], [0.012, 9.911, 8.011], [0.001, 4.27, 8.026], [-2.01, 8.508, 8.024], [2.022, 8.492, 8.033], [0.026, 11.315, 10.01], [0.004, 5.702, 10.022], [2.045, 7.071, 10.043], [-2.013, 7.109, 10.043], [0.063, 9.825, 11.97], [-0.016, 4.346, 12.053], [-2.043, 8.562, 12.032], [2.091, 8.451, 12.081], [0.3, 11.01, 14.03], [0.034, 5.674, 14.128], [2.293, 7.033, 14.108], [-2.189, 7.313, 14.169], [-1.012, 3.823, 15.17], [0.156, 8.695, 15.274], [2.01, 4.499, 15.318], [0.076, 1.161, 16.123], [-1.615, 5.218, 16.134], [0.673, 3.564, 16.145], [1.838, 8.501, 16.14], [1.342, 5.889, 16.248], [-0.982, 7.642, 16.263], [-0.44, 10.035, 16.309], [0.642, 7.339, 16.859], [-2.392, 7.338, 18.229], [-0.645, 3.275, 18.208], [-2.92, 4.921, 18.248], [-0.104, 5.674, 18.252], [2.81, 6.51, 18.262], [2.191, 4.05, 18.301], [0.476, 8.176, 18.364], [2.171, 5.204, 19.651], [2.047, 7.764, 19.254], [0.583, 9.379, 19.632], [-0.706, 4.372, 19.624], [-3.693, 6.154, 19.254], [-0.153, 6.812, 19.64], [1.6, 2.726, 19.682], [-0.88, 8.076, 20.646], [3.707, 4.873, 20.58], [1.406, 6.498, 20.569], [0.299, 1.592, 20.627], [2.025, 8.907, 20.591], [0.835, 4.046, 20.562], [-1.462, 5.69, 20.56], [2.3, 4.361, 22.922], [2.864, 6.794, 22.815], [0.521, 8.478, 22.857], [-0.555, 3.564, 22.899], [-2.846, 5.219, 22.838], [-0.038, 6.044, 22.854], [1.784, 1.948, 22.822]]}}], "notes_on_the_results": {"notes": ["at electron barriers under 0.23 eV the Fermi level is inside r²SCAN's own conduction band, whose electrons may hold the barrier up", "the search could add or remove atoms at the chemical potentials given, as if from a reservoir, and the interface energy includes what that gained; had the two crystals been their only source, with pure elements left over, the same cells would give 1.00 J/m², or less if those elements reacted in turn", "the calculated gap is 0.2 to 0.4 eV narrower than the measured one"]}, "run_times": ["structure search with the learned potential PET-MAD, 6 runs (122 to 252 atoms): 665 to 1,457 s each on 16 vCPUs (AMD EPYC, Intel Xeon).", "r²SCAN relaxation in our DFT code, 2 runs (239 to 252 atoms): 1,098 to 1,249 s each on 60 vCPUs (AMD EPYC).", "r²SCAN single point in our DFT code (252 atoms): 750 s on 60 vCPUs (AMD EPYC).", "r²SCAN single point in our DFT code (239 atoms): 462 s on 60 vCPUs (Intel Xeon).", "r²SCAN relaxation in our DFT code, 2 runs (122 to 173 atoms): 152 to 569 s each on 16 vCPUs (Intel Xeon).", "r²SCAN single point in our DFT code, 2 runs (122 to 173 atoms): 115 to 218 s each on 16 vCPUs (AMD EPYC)."]}